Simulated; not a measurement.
{"formula": "NiRh2S4", "space_group": "Fd-3m", "property": "electric field gradients and quadrupole couplings", "method": {"name": "r²SCAN", "program": "our DFT code", "known_error": "In our tests on 74 crystals, none a known magnet or with a U, 83 quadrupole couplings lay typically 10% from the measured ones, but small ones can be far off, and in four salts with nearly degenerate d orbitals Fe's Mössbauer splittings were mostly 1.6 to 3 times too large."}, "notes": ["The gradients are for atoms at rest. Vzz is the tensor's principal value of largest size. A coupling is the size of eQVzz/h, for the isotope's tabulated quadrupole moment Q (Stone, IAEA, INDC(NDS)-0833, 2021).", "The gradient at Ni is less sure than the known error says. In our repeats of gradients over 0.3 × 10²¹ V/m² that passed our other checks, our DFT code's and VASP's sizes differed by over a quarter at 17 of 48 sites of Ni and 12 of 44 of Ir, against 4% of all others.", "The remaining notes are on the crystal's structure and ground state.", "Without a U, r²SCAN can turn an insulating sulfide or selenide with moments into a metal, as r²SCAN did GaV₄S₈ in our tests, though most such metals had no gap in HSE06 either."], "caution": "Some of these results are doubtful; see the notes after them.", "values": {"sites": {"Ni": {"Vzz_1e21_V_per_m2": 0.46, "asymmetry": 0.0, "isotope": "61Ni", "quadrupole_coupling_size_MHz": 1.79, "highest_NQR_line_MHz": 0.895}, "Rh": {"Vzz_1e21_V_per_m2": -5.27, "asymmetry": 0.0}, "S": {"Vzz_1e21_V_per_m2": 0.21, "asymmetry": 0.52, "isotope": "33S", "quadrupole_coupling_size_MHz": 0.357, "highest_NQR_line_MHz": 0.186}}}, "structure": {"origin_choice": 2, "cell": {"a": 9.682}, "sites": [["Ni", "8a", 0.125, 0.125, 0.125], ["Rh", "16d", 0.5, 0.5, 0.5], ["S", "32e", 0.2554, 0.2554, 0.2554]], "relaxed_in": "r²SCAN", "starting_structure": "a calculated one from the Materials Project"}, "ground_state": {"method": "r²SCAN", "program": "our DFT code", "energy_above_hull_meV_per_atom": 0, "magnetic_order": "antiferromagnetic"}, "notes_on_the_results": {"notes": ["At S, a coarser mesh of k-points changes the gradient by 8%.", "By Löwdin's projections, S's p orbital along the axis of Vzz holds 1.48 electrons, and the two across it 1.49 each on average. These counts move charge from anions to cations, so they compare only between sites with like neighbours, and to about 0.03 electron. In our tests an imbalance of under 0.2 electron followed the gradient poorly.", "At Ni and Rh, a coarser mesh of k-points may change the gradient by up to a quarter, or by 0.04 × 10²¹ V/m² where it is small.", "The gradients are those of the magnetic state, whose order, uneven filling of the orbitals or slight distortion can give a site a gradient or an asymmetry that the structure's symmetry forbids. Where it makes a site's atoms differ, the largest is given. Vzz runs from −0.18 to +0.21 at S and from −5.27 to −4.56 at Rh. An NQR line leaves out the hyperfine field of that order, which would split it.", "The remaining notes are on the crystal's structure and ground state.", "Only some starts reach its moments, and DFT often gives such a metal moments that the real one lacks, so this one's may not be real."]}, "run_times": {"this_property": ["Our DFT code, r²SCAN single point with electric field gradients, 2 runs (28 atoms, spin-polarised): 32 s (108 k-points) and 97 s (256 k-points) on 16 vCPUs (AMD EPYC).", "Our DFT code, r²SCAN single point (28 atoms, 256 k-points, spin-polarised): 92 s on 16 vCPUs (AMD EPYC).", "Together these used 59 vCPU-minutes."]}}